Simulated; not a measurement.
{"title": "Selective deposition: the packing of a layer of Hhfac [hexafluoroacetylacetone (enol)] on bare Mo(110)", "series": [{"series": "Selective deposition: a layer of Hhfac [hexafluoroacetylacetone (enol)] on each surface", "what_changes": "the surface"}, {"series": "Selective deposition: a layer of each inhibitor on bare Mo(110)", "what_changes": "the inhibitor"}], "layer": "a layer of C₅HO₂F₆ from Hhfac, held by C–Mo, O–Mo and F–Mo bonds", "equation": "Hhfac → C₅HO₂F₆* + ½ H₂", "notation": "A star marks what is bound to the surface.", "method": {"slab": "The slab was cut from the bulk crystal, with 4 atomic layers. The lowest 2 are held at the bulk's places. Its pattern was then repeated in a wider cell. For this record DFT relaxed all but the 44 held atoms of the slab's 88 (Mo₈₈), in a periodic cell of 12.96 by 13.34 Å at 117° (1.54 nm²) that is 25 Å high.", "dft": "Plane-wave PAW DFT, with a cutoff of 570 eV (around which the plane waves fade out), a 2×2 mesh of k-points shifted from Γ by 0.5 and 0.5 of a step, Gaussian smearing of 0.2 eV and a dipole correction. Each gas is one molecule in a box, at the same cutoff. Structures were converged on r²SCAN+rVV10's own forces, nearly always to 0.04 eV/Å, and to 0.1 unless a doubt says otherwise, by our optimiser, in which a learned potential only chooses the next point. Each energy is then a single point with a search for lower electronic states, magnetic ones included. The values in optB88-vdW, rev-vdW-DF2 and RPBE are such single points on r²SCAN+rVV10's structures, and not those methods' own minima or saddles. RPBE has no dispersion term, so can put a state that dispersion binds, as it does a large adsorbed molecule, far too high.", "form": "Its form is the product of a first reaction on the clean face: scission of its O–H bond. Our rule on r²SCAN+rVV10's rates picked it as the likeliest to last, of the forms that were calculated. The hydrogen that it leaves on the face is taken to go as H₂, with no barrier calculated. The fragment may well go on to lose more, which this layer leaves out.", "search": "Molecules were added one at a time, from 501 starts in all, which the potential PET-MAD (PET-MAD-S 1.6, learned from r²SCAN without spin), with D3(BJ) added, relaxed and ranked. The molecules could change their sites, and evenly spaced starts were tried too. The best were also annealed from 450 K with a second learned potential. At each listed coverage DFT took a few steps from the best few of each search, and relaxed the lowest. A lower packing may exist."}, "known_errors": ["This method's transition states missed our check against measurements: r²SCAN+rVV10 put 18 of 19, mostly of small molecules on silicon and metals, lower against the gas than experiments do, and was off by 0.38 eV on average (76% of their mean size, or 3.7 decades in a rate at 250 °C), and rev-vdW-DF2 by 0.30 eV (59%). A second check judged r²SCAN+rVV10's mean errors by pass marks that we fixed beforehand. Its measurements are mostly of small molecules, and its desorptions mostly of weakly bound ones, near 200 K. The 55 free-energy barriers to desorption from metals were 22% off, mostly too high, which passes, but is no better than guessing one value for all (rev-vdW-DF2 was 30% off, mostly too low, and misses). Without Au and Ag r²SCAN+rVV10's error is 32%, which would miss. The 31 on bare oxides and graphite were 18% off, which passes (rev-vdW-DF2 was 29% off, and misses). The 20 prefactors of desorption were 1.5 decades off, mostly too high, which only just passes, but is no better than guessing one value for all. The 16 free-energy barriers to a first reaction on metals were 26% off, mostly too low, which misses (rev-vdW-DF2 was 26% off, mostly too low, and misses). The 14 free-energy barriers to a layer's decomposition on metals were 51% off, mostly too high, which misses, and is no better than guessing one value for all (rev-vdW-DF2 was 50% off, and misses). The worst was four times too high, in a perfect layer that left its fragments no free site, and 3 more layers gave no value. The 10 chances that a precursor reacts at a collision were 4.2 decades off, too high in 8, which misses, and is no better than guessing one value for all (rev-vdW-DF2 was 4.0 decades off, too high in 8, and misses). About half of those references are our estimates from the dose that saturates a face, whereas the calculation is for its best site. The 12 chances that H₂ or CH₄ reacts at a collision with a metal were 1.6 decades off, too high in 12, which passes (rev-vdW-DF2 was 1.0 decades off, too high in 10, and passes). The 43 full layers' densities were 27% off, which misses. On metals the outcome was right for 42 of 43 molecules that react on heating, and 18 of 27 that leave whole, which misses. Another 5 of its slowest cases hadn't ended. No rate was checked for a precursor of Mo, Ru or Hf, on a native oxide, or for any precursor on a layer.", "Of 30 random early layers that were searched again, twice as hard and from another seed, 28 (nine on conductors) were compared in r²SCAN+rVV10, as the other two had since been given another form. The full layer's count changed in 10 (36%), by one molecule in seven and by two in three, so its density is rough. At the same coverage the mean energy of adding moved by 0.05 eV on average (4% of its mean size), either way. The first molecule's moved by over 0.1 eV in five, and by 0.69 eV (32%) at most.", "Every molecule takes one form, that of the first on the clean face, and counts only if it lies about as close to the face as that. Later reactions, such as further bonds to the face or cross-links, are left out, as are the barriers to adding each molecule. The cell holds a whole number of molecules, so the density comes in steps of 0.65 per nm². A real layer has disorder and gaps that so small a cell can't show.", "Energies are electronic ones, extrapolated to no smearing, with no zero-point, thermal or entropy terms and no spin–orbit coupling. They hold for this slab and coverage, and the slab's size wasn't varied for this case.", "These are calculated steps on ideal slabs, and no forecast of whether or where a film grows, even where the methods agree. A rule that we built on such steps called 22 of 50 published cases of selective deposition rightly (44%), where always saying “no selectivity” gets 25."], "doubts": ["Some of these results are doubtful; see the notes after them."], "coverages": {"about": "An energy of adding is the equation's, for each molecule that was added since the row before, and is negative where that is favourable. Heights are those of each molecule's top atom above the clean face's four highest heavy atoms. The hidden share and the widest opening (a circle's diameter) are of the molecules' van der Waals spheres, seen from straight above. The spacing is the mean distance to the nearest molecule's foot. Charges are Bader's, for each molecule's largest fragment. All but the energies are r²SCAN+rVV10's.", "in_order": [{"molecules": 0, "per_nm2": 0.0, "dipole_e_Å": 0.1, "work_function_eV": 4.76}, {"molecules": 1, "per_nm2": 0.7, "energy_of_adding_eV": {"r²SCAN+rVV10": -4.28, "rev-vdW-DF2": -3.86, "optB88-vdW": -3.94, "RPBE": -1.78}, "bonds_to_the_face": {"O–Mo": {"for_each_molecule": 4.0, "mean_Å": 2.14}, "C–Mo": {"for_each_molecule": 4.0, "mean_Å": 2.34}, "F–Mo": {"for_each_molecule": 1.0, "mean_Å": 2.44}}, "heights_Å": [4.3], "spacing_Å": 13.0, "hidden_share": 0.28, "widest_opening_Å": 7.8, "charge_e": -2.11, "dipole_e_Å": -0.05, "work_function_eV": 4.93}, {"molecules": 2, "per_nm2": 1.3, "bonds_to_the_face": {"O–Mo": {"for_each_molecule": 4.0, "mean_Å": 2.14}, "C–Mo": {"for_each_molecule": 4.0, "mean_Å": 2.34}, "F–Mo": {"for_each_molecule": 1.0, "mean_Å": 2.44}}, "heights_Å": [4.3, 4.3], "spacing_Å": 5.2, "hidden_share": 0.56, "widest_opening_Å": 4.2, "charge_e": -2.08, "dipole_e_Å": -0.18, "work_function_eV": 5.07}, {"molecules": 3, "per_nm2": 2.0, "bonds_to_the_face": {"O–Mo": {"for_each_molecule": 4.3, "mean_Å": 2.14}, "C–Mo": {"for_each_molecule": 3.7, "mean_Å": 2.31}, "F–Mo": {"for_each_molecule": 1.0, "mean_Å": 2.43}}, "heights_Å": [4.3, 4.4, 4.4], "spacing_Å": 6.1, "hidden_share": 0.8, "widest_opening_Å": 2.0, "charge_e": -2.07, "dipole_e_Å": -0.27, "work_function_eV": 5.15}, {"molecules": 4, "per_nm2": 2.6, "is": "the full layer", "bonds_to_the_face": {"O–Mo": {"for_each_molecule": 4.0, "mean_Å": 2.14}, "C–Mo": {"for_each_molecule": 3.2, "mean_Å": 2.35}, "F–Mo": {"for_each_molecule": 0.5, "mean_Å": 2.43}}, "heights_Å": [4.3, 4.4, 4.5, 5.1], "spacing_Å": 5.6, "hidden_share": 0.97, "widest_opening_Å": 1.3, "charge_e": -1.8, "dipole_e_Å": -0.25, "work_function_eV": 5.13}, {"molecules": 5, "per_nm2": 3.3, "is": "one more than the full layer", "bonds_to_the_face": {"O–Mo": {"for_each_molecule": 4.2, "mean_Å": 2.17}, "C–Mo": {"for_each_molecule": 3.0, "mean_Å": 2.34}}, "heights_Å": [4.3, 4.3, 4.4, 4.9, 5.4], "spacing_Å": 4.2, "hidden_share": 0.99, "widest_opening_Å": 0.7, "charge_e": -1.67, "dipole_e_Å": -0.47, "work_function_eV": 5.38}]}, "full_layer": {"criterion": "By our own criterion the layer is full once further molecules would each gain over 2.0 eV less than the first, on average. That is, roughly and within bounds of our own, how much more weakly a molecule could bind and still be taken up and stay at 200 °C.", "molecules": 4, "per_nm2": 2.6, "count_by_each_method_among_the_listed_coverages": {"r²SCAN+rVV10": 4, "rev-vdW-DF2": 4, "optB88-vdW": 4, "RPBE": 3}}, "values": [{"quantity": "the energy of adding the first molecule", "eV": {"r²SCAN+rVV10": -4.28, "rev-vdW-DF2": -3.86, "optB88-vdW": -3.94, "RPBE": -1.78}, "agreement": "The slab's 3 methods with dispersion agree on the sign, and span 0.42 eV, or 10% of r²SCAN+rVV10's value. RPBE, without dispersion, has the same sign as r²SCAN+rVV10."}, {"quantity": "the mean energy of adding a molecule, up to the full layer", "eV": {"r²SCAN+rVV10": -3.83, "rev-vdW-DF2": -3.34, "optB88-vdW": -3.53, "RPBE": -1.01}, "agreement": "The slab's 3 methods with dispersion agree on the sign, and span 0.49 eV, or 13% of r²SCAN+rVV10's value. RPBE, without dispersion, has the same sign as r²SCAN+rVV10."}], "notes": ["On a 3×3 mesh of k-points, r²SCAN+rVV10 moves the first molecule's energy by -0.01 eV (0%).", "On a 3×3 mesh of k-points, r²SCAN+rVV10 moves the full layer's mean energy by +0.00 eV (0%)."], "structure": {"about": "The full layer as r²SCAN+rVV10 relaxed it, in Å, without the hydrogens on carbon. The vacuum lies along +z.", "cell_in_the_plane": [[12.96, 0.0], [-6.1, 11.86]], "molecules": ["O 6.47 10.62 14.24; C 5.14 10.87 14.63; C 4.24 9.72 14.68; C 4.60 8.32 14.59; O 5.92 7.96 14.31; C 3.99 7.37 15.58; F 2.83 7.78 16.07; F 4.79 7.08 16.60; F 3.75 6.13 14.96; C 5.09 11.73 15.87; F 3.94 12.43 15.92; F 5.14 11.01 17.00; F 6.11 12.60 15.90", "O 6.23 4.95 14.27; C 7.54 4.59 14.62; C 7.89 3.18 14.74; C 7.04 2.00 14.64; O 5.74 2.25 14.16; C 7.01 1.01 15.80; F 5.75 0.77 16.21; F 7.72 1.43 16.85; F 7.51 -0.22 15.46; C 8.06 5.56 15.64; F 7.15 5.91 16.54; F 9.14 5.14 16.27; F 8.43 6.76 15.01", "O 0.99 6.79 14.30; C -0.32 7.17 14.57; C -1.32 6.07 14.61; C -0.99 4.62 14.71; O 0.21 4.20 14.14; C -1.18 3.94 16.07; F -1.40 4.82 17.05; F -0.09 3.24 16.40; F -2.21 3.07 16.09; C -0.36 8.09 15.76; F -1.60 8.57 15.96; F 0.02 7.47 16.89; F 0.46 9.15 15.61", "O 2.87 2.02 14.32; C 2.82 1.88 15.61; C 2.54 0.69 16.26; C 2.33 -0.55 15.66; O 2.41 -0.81 14.40; C 1.98 -1.69 16.60; F 0.82 -1.43 17.23; F 2.91 -1.84 17.55; F 1.85 -2.84 15.94; C 3.10 3.14 16.41; F 2.79 2.98 17.70; F 4.39 3.48 16.34; F 2.39 4.17 15.94"], "atoms_of_the_face_that_they_are_bonded_to": "Mo 6.12 6.47 12.68; Mo 4.14 11.30 12.68; Mo 3.70 8.63 12.61; Mo 3.44 5.91 12.58; Mo 8.05 1.66 12.69; Mo 1.18 8.07 12.69; Mo 0.93 5.40 12.63; Mo 5.58 3.79 12.68; Mo 5.29 1.02 12.56; Mo -1.50 7.49 12.65; Mo -2.01 4.82 12.75; Mo 3.08 3.23 12.54; Mo 2.67 0.55 12.74; Mo -3.78 9.71 12.61; Mo 8.81 7.05 12.61; Mo 8.53 4.31 12.68; Mo 0.25 2.68 12.61; Mo 0.02 0.02 12.60; Mo 6.60 9.13 12.71"}, "notes_on_the_results": {"doubts": ["By r²SCAN+rVV10 at 250 °C a lone molecule is about 10^2 times likelier to begin with another reaction (scission of one of its C–H bonds). So this form may be reached only by further steps, which weren't calculated."]}, "run_times": ["search for a layer's packing with the learned potential PET-MAD and D3(BJ), 5 runs (102 to 158 atoms): 306 to 842 s each on 32 vCPUs (AMD EPYC).", "r²SCAN+rVV10 relaxation, with the learned potential PET-MAD choosing the steps, 3 runs (88 to 130 atoms): 155 to 400 s each on 16 vCPUs (AMD EPYC).", "r²SCAN+rVV10 single point, with a search for lower electronic states, 9 runs (88 to 158 atoms): 1,310 to 2,959 s each on 16 vCPUs (AMD EPYC, Intel Xeon).", "anneals by molecular dynamics, and relaxations with a learned potential, and not DFT, 5 runs (102 to 158 atoms): 132 to 175 s each on one shared H100.", "r²SCAN+rVV10 start of a relaxation, with the learned potential PET-MAD choosing the steps, 25 runs (102 to 158 atoms): 293 to 983 s each on 16 vCPUs (AMD EPYC, Intel Xeon).", "r²SCAN+rVV10 relaxation of a molecule in the DFT code, with the learned potential PET-MAD choosing the steps, 2 runs (2 to 15 atoms): 24 to 44 s each on 8 vCPUs (AMD EPYC, Intel Xeon).", "r²SCAN+rVV10 single point of a molecule in the DFT code, with a search for lower electronic states, 2 runs (2 to 15 atoms): 29 to 59 s each on 8 vCPUs (AMD EPYC).", "search for a layer's weakest molecule with the learned potential PET-MAD and D3(BJ) (144 atoms): 78 s on 16 vCPUs (AMD EPYC).", "rev-vdW-DF2 single point, with a search for lower electronic states, 7 runs (88 to 158 atoms): 617 to 1,398 s each on 16 vCPUs (AMD EPYC).", "optB88-vdW single point, with a search for lower electronic states, 7 runs (88 to 158 atoms): 633 to 1,116 s each on 16 vCPUs (AMD EPYC).", "RPBE single point, with a search for lower electronic states, 7 runs (88 to 158 atoms): 562 to 1,040 s each on 16 vCPUs (AMD EPYC, Intel Xeon).", "rev-vdW-DF2 single point of a molecule in the DFT code, with a search for lower electronic states, 2 runs (2 to 15 atoms): 18 to 40 s each on 8 vCPUs (AMD EPYC).", "optB88-vdW single point of a molecule in the DFT code, with a search for lower electronic states, 2 runs (2 to 15 atoms): 18 to 43 s each on 8 vCPUs (AMD EPYC, Intel Xeon).", "RPBE single point of a molecule in the DFT code, with a search for lower electronic states, 2 runs (2 to 15 atoms): 11 to 29 s each on 8 vCPUs (AMD EPYC).", "r²SCAN+rVV10 single point, with a search for lower electronic states, 2 runs (102 to 144 atoms): 1,117 to 1,199 s each on 32 vCPUs (AMD EPYC)."]}